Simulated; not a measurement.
{"formula": "CuIr2O6", "space_group": "P4_2/mnm", "property": "relaxed structure and formation energy", "method": {"name": "r²SCAN+U (U = 3 eV on Cu)", "program": "our DFT code", "known_error": "On oxides, oxysalts and halides of mono- and divalent Cu in our tests, each left out of the fit of its elements' energies, it missed measured formation enthalpies by 0.02 eV per atom on average. Its competing phases and elements may have used one too. Put on one zero, their energies agreed within 0.13 meV per atom in nine of ten, but about one magnetic run in fifty ended in another state."}, "notes": ["A learned potential took the relaxation's first steps, and DFT finished it. No distortion of lower symmetry was looked for, except any that an order of spins or orbitals brings, so the crystal may be unstable against one.", "The values with spin–orbit coupling rest on a further run, with no atom moved and the spins started along c. All the others leave it out. In our tests on six compounds, our DFT code and VASP differed by 0.01 eV per atom on average in the coupling's effect on the formation energy.", "The hull is built from a list of measured and predicted phases of these elements, in the same method. Most of those were relaxed by a learned potential and then loosely by DFT, which in a few left the potential's cell as it was.", "The energies of the metals with a U, and of O₂, F₂ and Cl₂, each have a shift that is fitted to measured formation enthalpies.", "The states at the Fermi level are averaged over about 0.1 eV.", "A label such as O1 counts that element's sites, in the structure's order.", "The formation energy is relative to Cu's fitted energy, fcc Ir and O₂'s fitted energy.", "Our list of phases has no other structure of this formula, so none was compared.", "r²SCAN+U can choose the wrong magnetic order, or give one to a crystal that really has none."], "caution": "Some of these results are doubtful; see the notes after them.", "values": {"formation_energy_eV_per_atom": -0.903, "energy_above_hull_meV_per_atom": 0, "band_gap_eV": 0.0, "states_at_fermi_level_per_eV_per_atom": 0.36, "unenhanced_sommerfeld_coefficient_mJ_per_K2_per_mol_of_atoms": 0.84, "density_g_per_cm3": 9.67, "volume_Å3_per_atom": 10.38, "magnetic_order": "antiferromagnetic", "kind_of_order_is_decided_in_this_method": true, "net_moment_μB_per_formula_unit": 0.0, "formation_energy_with_spin_orbit_eV_per_atom": -0.928, "band_gap_with_spin_orbit_eV": 0.0, "states_at_fermi_level_with_spin_orbit_per_eV_per_atom": 0.4, "dimensions_of_bonding": 3, "is_polar": false, "nearest_neighbours_Å": {"Ir–O": 1.91, "Cu–O": 1.95}, "neighbours": {"Cu": "6 O (2 at 1.95 and 4 at 2.03 Å) [CuO₆ octahedron, angles 76 to 104°]", "Ir": "6 O (2 at 1.91, 2 at 1.96 and 2 at 1.98 Å) [IrO₆ octahedron, angles 75 to 103°]", "O1": "1 Cu at 1.95 Å and 2 Ir at 1.98 Å", "O2": "2 Ir at 1.91 and 1.96 Å and 1 Cu at 2.03 Å"}, "shortest_distances_of_other_pairs_Å": {"Cu–Ir": 3.12, "Ir–Ir": 3.15}, "lowest_mixture_of_other_formulas": [{"formula": "IrO2", "space_group": "P4_2/mnm", "share_of_atoms": 0.667, "formation_energy_eV_per_atom": -1.048, "structure_is_from": "the Materials Project"}, {"formula": "CuO", "space_group": "C2/c", "share_of_atoms": 0.222, "formation_energy_eV_per_atom": -0.813, "structure_is_from": "the Materials Project"}, {"formula": "O2", "share_of_atoms": 0.111}], "energy_above_that_mixture_meV_per_atom": -23}, "structure": {"cell": {"a": 4.461, "c": 9.385}, "sites": [["Cu", "2a", 0, 0, 0], ["Ir", "4e", 0, 0, 0.3324], ["O", "4f", 0.3088, 0.3088, 0], ["O", "8j", 0.3025, 0.3025, 0.3292]], "relaxed_in": "r²SCAN+U (U = 3 eV on Cu)", "before_relaxation": {"source": "a guess, made by putting other elements into another crystal's structure, and relaxing or resizing it with learned potentials", "space_group": "P4_2/mnm", "cell": {"a": 4.483, "c": 9.417}, "sites": [["Cu", "2a", 0, 0, 0], ["Ir", "4e", 0, 0, 0.3324], ["O", "4f", 0.3096, 0.3096, 0], ["O", "8j", 0.3019, 0.3019, 0.3282]]}}, "notes_on_the_results": {"notes": ["The relaxed crystal is itself among the listed phases, one built by analogy with a form of CuSb₂O₆.", "Occupations of the d shells' natural orbitals, out of 1 for each spin, with U = 3 eV on Cu: Cu, majority 1.00, 0.99 × 3, 0.97 and minority 1.00, 0.99 × 2, 0.84, 0.45.", "The electrons with a U may settle in several states, and this is the lowest that a search found in this cell.", "The crystal comes out as a metal with its U, which suits insulators: a U favours moments, and an order of charges or orbitals that would open a gap can be missed."]}, "run_times": {"relaxation_and_ground_state": ["The learned potential PET-MAD, first guess at the structure, which DFT may not use (18 atoms): 15 s on 4 vCPUs (AMD EPYC).", "Our DFT code, r²SCAN+U single point, 9 runs: from 9 s (18 atoms, 144 k-points, light settings) to 30 s (18 atoms, 144 k-points, spin-polarised, light settings) on 4 vCPUs (AMD EPYC), summing to 2.8 min.", "Our DFT code, r²SCAN+U single point, 20 runs (spin-polarised): from 10 s to 62 s (both of those: 18 atoms, 144 k-points, light settings) on 16 vCPUs (AMD EPYC), summing to 8.2 min.", "Our DFT code, r²SCAN+U search for the lowest filling of the orbitals, 2 runs (spin-polarised, light settings): 31 s (36 atoms, 9 k-points) and 3.2 min (18 atoms, 16 k-points) on 4 vCPUs (AMD EPYC).", "Our DFT code, r²SCAN+U relaxation, 3 runs (spin-polarised, 5 steps): from 19 s (18 atoms, 196 k-points) to 61 s (36 atoms, 243 k-points) on 16 vCPUs (AMD EPYC), summing to 1.7 min.", "Our DFT code, r²SCAN+U single point with band energies (36 atoms, 243 k-points, bands at 65 k-points, spin-polarised): 81 s on 16 vCPUs (AMD EPYC).", "Our DFT code, r²SCAN+U single point with density of states (36 atoms, 75 k-points, 600-point k-mesh for the density of states, spin-polarised): 55 s on 16 vCPUs (AMD EPYC).", "Our DFT code, r²SCAN+U+SOC single point with density of states (36 atoms, 75 k-points, 600-point k-mesh for the density of states): 11 min on 16 vCPUs (AMD EPYC).", "Together these used 6.7 vCPU-hours."]}}